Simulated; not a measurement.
{"formula": "CuSeF", "space_group": "Pmn2_1", "property": "optical response and colour of a metal", "method": {"name": "r²SCAN", "program": "dft", "known_error": "In our tests on 21 metals, its reflectance near 633 nm missed the measured one by 4 percentage points in the median, but by 19 to 28 in copper, TiN and AuAl₂, and in an earlier test by 38 in VN."}, "notes": ["The spectrum is that of independent particles, without local fields or spin–orbit coupling. The free electrons' damping isn't calculated, but taken as 0.1 eV. The transitions between bands are smeared by 0.1 eV, and their lifetimes, which would smooth peaks and dips, are left out.", "A reflectance is a flat surface's at normal incidence, and the colour is that of its mirror reflection in daylight. They and ε are means over polarisations. The film is free-standing and has that mean ε, and the sunlight is AM1.5G. The sphere is far smaller than the wavelength, and a value for a range is a mean over photon energy. The dip is the lowest clear local minimum from 390 to 750 nm, and its place is only rough.", "r²SCAN puts the filled d bands of Cu too high, so any transitions from them begin too low, in a true metal by some tenths of an eV.", "The lowest plasmon is taken as the first energy at which ε₁ rises through zero with an ε₂ under 2, or under 5 if that zero is sharp. The strongest peak of energy loss can lie far higher."], "values": {"unscreened_plasma_energy_of_free_electrons_eV": 3.94, "least_unscreened_plasma_energy_over_polarisations_eV": 1.38, "polarisation_of_plasmon_and_onset": "along a", "lowest_plasmon_eV": 4.97, "interband_onset_eV": null, "width_of_clear_window_above_plasmon_eV": 0.16, "reflectance_percent": {"450 nm": 54, "550 nm": 45, "633 nm": 50, "650 nm": 50}, "permittivity_at_633_nm": {"ε1": -3.2, "ε2": 11}, "dip_in_reflectance": {"wavelength_nm": 540, "reflectance_percent": 45}, "interband_ε2": {"0.5 eV": 40, "0.75 eV": 40, "1 eV": 31, "1.25 eV": 15, "1.5 eV": 13, "2 eV": 11, "3 eV": 6.9, "5 eV": 1.4}, "plasmonic_quality_−ε1/ε2_at_633_nm": 0.29, "colour_CIELAB": {"L*": 74, "a*": 6, "b*": -6, "C*": 9}, "sunlight_absorbed_by_an_opaque_piece_percent": 44, "daylight_through_a_10_nm_film_percent": 38, "width_of_hyperbolic_range_eV": 0.65, "absorption_of_a_small_sphere_in_water_um2_per_um3": {"400 to 700 nm": 20, "700 to 1350 nm": 6.7}, "mean_interband_ε2_from_800_to_2500_nm": 25}, "structure": {"cell": {"a": 3.547, "b": 5.87, "c": 4.356}, "sites": [["Cu", "2a", 0, 0.1928, 0], ["Se", "2a", 0, 0.5457, 0.2494], ["F", "2a", 0, 0.9585, 0.6832]], "relaxed_in": "r²SCAN", "starting_structure": "a calculated one from the Open Quantum Materials Database"}, "ground_state": {"method": "r²SCAN", "program": "dft", "energy_above_hull_meV_per_atom": 145, "magnetic_order": "none"}, "notes_on_the_results": {"notes": ["The free electrons' plasma energy is 3.94 eV (4.8 along a, 1.4 along b and 4.6 along c). The plasmon is given for light polarised along a, where the crystal conducts best. With the transitions between bands, the lowest plasmon lies at 4.97 eV, where that polarisation's ε₁ rises through zero and ε₂, with the free electrons' part, is 0.90. By axis, the lowest plasmons are: 4.97 eV along a, none under 8 eV (a zero at 0.33 eV is too damped) along b and 6.17 eV along c.", "Up to 8 eV, the mean ε₂ of the transitions between bands has a local peak of 3.6 at 6.4 eV. For light polarised along a, the ε₂ of the transitions between bands is already over 1 at 0.3 eV, the lowest energy that is looked at, so no onset is given. But it falls under 1 higher up. Counting only energies below 5 eV, it stays there longest from 4.73 eV, and that stretch ends at 5.13 eV. It stays under 1 from the plasmon up to 5.13 eV, which is a clear window of 0.16 eV.", "At 633 nm, by axis, ε is −4.2 + 12i along a, 3.8 + 7.7i along b and −9.2 + 13i along c. Depending on the polarisation, it reflects 54% along a, 32% along b and 64% along c, a contrast of 33 points by the unrounded values.", "Between 0.5 and 5 eV, a small sphere of it in water absorbs with its most prominent peak at 4.32 eV, where its cross-section for each volume is 113 μm² per μm³ and ε is −3.4 + 2.6i for the polarisation that absorbs most. The sphere's plasmon needs ε₁ near −3.5 and a small ε₂.", "From 4.11 eV to 4.76 eV the crystal is hyperbolic: ε₁ is negative for one polarisation and positive for another, and in both larger in size than ε₂. The loss matters least at 4.32 eV, where ε is −2.0 + 1.8i along a, 2.6 + 1.8i along b and −3.4 + 2.6i along c. Its lower end is set by the positive ε₁, and just beyond it ε is 1.8 + 1.8i along b. Its upper end is set by the negative ε₁, and just beyond it ε is −1.9 + 1.9i along c.", "The remaining notes are on the crystal's structure and ground state.", "Another structure of this formula, one from Alexandria in space group C2/m, lies 66 meV per atom below the crystal."]}, "run_times": {"this_property": ["r²SCAN single point with independent-particle optics (6 atoms, 630 k-points, 315-point k-mesh for the optics, 73 bands, k·p interpolation between the k-points): 59 s on 4 vCPUs (AMD EPYC)."]}}